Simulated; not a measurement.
{"formula": "IrSbXeF12", "space_group": "Cc", "property": "magnetic ground state among collinear orders", "method": {"name": "r²SCAN+rVV10", "program": "dft", "known_error": "On insulators without a U in our tests, it told rightly whether a magnet has a net moment or is an antiferromagnet in 124 of 135, missed measured ordered moments by 0.4 μB on average, and gave an order to 9 of 22 that really have none. Its competing phases and elements may have used any of our builds. Put on one zero, their energies agreed within 0.13 meV per atom in nine of ten, but about one magnetic run in fifty ended in another state."}, "notes": ["The moments are spins alone, and a site's is that within a sphere whose radius is about 0.4 of its atom's shortest bond. That holds only a third to three quarters of a 4d or 5d ion's spin.", "A label such as F3 counts that element's sites, in the structure's order.", "The ground state's two gaps alone don't show whether spin–orbit coupling has inverted the bands.", "Without a U, the gap in r²SCAN+rVV10 of a compound with moments on an open d shell can be several times too narrow.", "With spin–orbit coupling a gap in r²SCAN+rVV10 is usually too narrow, unless the bands are inverted, so it needn't be nearer the real one than the gap without.", "The magnetic orders were compared without spin–orbit coupling, which is strong on Ir, and can change which is lowest."], "caution": "Some of these results are doubtful; see the notes after them.", "values": {"magnetic_order": "antiferromagnetic", "kind_of_order_is_decided_in_this_method": true, "net_moment_μB_per_formula_unit": 0.0, "site_moments_μB": {"Ir": [0.85, -0.85], "F3": [0.09, -0.09], "F4": [0.1, -0.1], "F11": [0.2, -0.2], "F12": [0.2, -0.2]}, "with_spin_orbit": {"sizes_of_spin_moments_μB": {"Ir": 0.8, "F": {"from": 0.0, "to": 0.2}}}, "without_it_on_the_same_k_points": {"sizes_of_spin_moments_μB": {"Ir": 0.85, "F": {"from": 0.0, "to": 0.2}}}, "list_of_orders": [{"order": "spins opposed in all of the Ir–Ir pairs at 4.88 Å, all at 4.90 Å and all at 10.62 Å", "energy_meV_per_magnetic_atom": -2.6}, {"order": "the ground state's order (spins opposed in all of the Ir–Ir pairs at 4.88 Å, all at 4.90 Å and none at 10.62 Å)", "energy_meV_per_magnetic_atom": -2.6}, {"order": "spins opposed in all of the Ir–Ir pairs at 4.88 Å, none at 4.90 Å and half at 10.62 Å", "energy_meV_per_magnetic_atom": -1.4}, {"order": "spins opposed in none of the Ir–Ir pairs at 4.88 Å, all at 4.90 Å and half at 10.62 Å", "energy_meV_per_magnetic_atom": -1.3}, {"order": "parallel spins", "energy_meV_per_magnetic_atom": 0}]}, "structure": {"cell": {"a": 5.693, "b": 20.453, "c": 7.958, "beta": 89.72}, "sites": [["Ir", "4a", 0, 0.2504, 0], ["Sb", "4a", 0.2447, 0.416, 0.4169], ["Xe", "4a", 0.2448, 0.0848, 0.4175], ["F", "4a", 0.0132, 0.3908, 0.2635], ["F", "4a", 0.0139, 0.4247, 0.584], ["F", "4a", 0.2193, 0.3177, 0.0054], ["F", "4a", 0.2383, 0.1885, 0.9838], ["F", "4a", 0.2394, 0.4948, 0.8615], ["F", "4a", 0.2409, -0.0008, 0.3183], ["F", "4a", 0.2403, 0.1859, 0.5223], ["F", "4a", 0.2524, 0.3193, 0.4897], ["F", "4a", 0.4717, 0.392, 0.2572], ["F", "4a", 0.4788, 0.428, 0.5791], ["F", "4a", 0.4769, 0.2412, 0.2705], ["F", "4a", 0.4941, 0.2587, 0.7299]], "relaxed_in": "r²SCAN+rVV10", "starting_structure": "a calculated one from the Materials Project"}, "ground_state": {"method": "r²SCAN+rVV10", "program": "dft", "energy_above_hull_meV_per_atom": 39}, "notes_on_the_results": {"notes": ["The values with spin–orbit coupling rest on a further run, with no atom moved and the spins started along c. All the others leave it out. A first run with the coupling lost most or all of the spin moments, or their order, so the values with it are from a repeat, which started from larger moments and ended lower in energy.", "By their coarse meshes of k-points, the list's energies can be several meV off.", "The crystal's relaxation moved far from the starting structure.", "Spins are opposed in all of the Ir–Ir pairs at 4.88 Å and in all at 4.90 Å. The spins form alternating (001) layers, 4.0 Å apart.", "This is the lowest state found from 14 collinear starts. The list's distances and energies, per Ir, are from rougher runs with fewer k-points, on the structure relaxed from parallel spins. With the full k-points, and relaxed only where that promised a gain, this state lies 2.6 meV per Ir below parallel spins. Relaxing this order promised next to no gain, so its structure is the one to which the parallel start relaxed. The list leaves out further states, from −1.3 up."]}}